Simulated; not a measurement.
{"formula": "Be2C", "space_group": "Fm-3m", "property": "the cohesive energy, and the share of it that comes from correlation", "method": {"name": "AFQMC on cohesion, starting from the crystal as relaxed in r²SCAN", "program": "Our DFT code; VASP 6.6.1", "as_run": ["Our DFT code calculated the energy by auxiliary-field quantum Monte Carlo (AFQMC) for the structure that r²SCAN relaxed, in a supercell of 12 atoms at one k-point, with a basis made from PBEsol's orbitals. VASP carried it to the infinite crystal by the random-phase approximation (RPA) on Hartree–Fock orbitals."], "by_quantity": ["cohesive energy: AFQMC"], "in_general": "Auxiliary-field quantum Monte Carlo (AFQMC), without a constraint, in a supercell of up to 168 electrons, carried to the infinite crystal by Hartree–Fock and the random-phase approximation (RPA). It leaves out vibrations and spin–orbit coupling. Our DFT code does the random walk, with harder atomic datasets than a ground state's, at their own cutoff. VASP gives Hartree–Fock and the RPA. Our own scripts choose the supercells, extrapolate in the basis and the k-mesh, and add the parts.", "caveats": ["The error is judged from tests against measurements, the walk's noise and the supercell's shape."]}, "notes": ["Our DFT code calculated the energy by auxiliary-field quantum Monte Carlo (AFQMC) for the structure that r²SCAN relaxed, in a supercell of 12 atoms at one k-point, with a basis made from PBEsol's orbitals. VASP carried it to the infinite crystal by the random-phase approximation (RPA) on Hartree–Fock orbitals.", "The error is judged from tests against measurements, the walk's noise and the supercell's shape. Much of it cancels between two forms of one formula, whose corrections have differed by about 0.02 eV per atom in our runs. The walk had 104 orbitals, and was carried to a complete basis by walking with more for each electron in a cell of 3 atoms."], "structure": {"cell": {"a": 4.321}, "sites": [["Be", "8c", 0.25, 0.25, 0.25], ["C", "4a", 0, 0, 0]], "relaxed_in": "r²SCAN", "starting_structure": "a measured one from the Crystallography Open Database"}, "values": {"cohesive_energy_by_AFQMC_in_eV_per_atom": 5.18, "correction_by_AFQMC_to_the_cohesive_energy_in_eV_per_atom": -0.18, "share_of_the_cohesive_energy_that_comes_from_correlation_in_%": 26}, "notes_on_the_results": {"notes": ["Cohesive energy by AFQMC: 5.18 ± 0.06 eV per atom, from free atoms that are calculated in the same way, without zero-point motion.", "r²SCAN itself gives 5.36 eV per atom, so the correction by AFQMC is −0.18 ± 0.06.", "On the same structure, Hartree–Fock gives 3.82 eV per atom, and with the RPA's correlation on its orbitals it gives 5.06. The walk adds 0.12 to that, since the RPA overstates the free atoms' correlation more than the crystal's. So correlation gives 26 ± 1% of the cohesive energy."], "on_the_method": {"uncertainty_of_the_calculation": {"cohesive energy": "0.06 eV per atom"}}}, "run_times": {"this_calculation": ["Our DFT code, PBEsol ground state (3 atoms, 150 k-points): 1 s on 4 vCPUs (AMD EPYC).", "Our DFT code, free-projection AFQMC energy with its PBEsol orbitals, 4 runs (1 k-point): from 5 s (3 atoms, 8 correlated electrons, 26 orbitals, statistical error of 0.4 meV per atom) to 1.9 min (12 atoms, 32 correlated electrons, 104 orbitals, statistical error of 0.4 meV per atom) on 16 vCPUs, summing to 2.5 min."]}}